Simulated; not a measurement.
{"formula": "SrSn5Se6", "space_group": "C2/m", "property": "refractive index and optical absorption", "method": {"name": "r²SCAN+rVV10 by independent particles, moved to HSE06's gap, without excitons, local fields, phonons or spin–orbit coupling", "program": "dft", "known_error": "In our tests on 54 crystals with direct gaps over 1.2 eV, it missed the refractive index measured below the gap by 3% on average, while Abbe numbers were about a quarter too high, and absorption near the edge was often only half the measured."}, "notes": ["Coordinates of k are in the reciprocal axes of the conventional cell."], "caution": "Some of these results are doubtful; see the notes after them.", "values": {"refractive_index_at_long_wavelengths": 4.63, "electronic_permittivity": 21.4, "refractive_index_at_589_nm": 4.75, "refractive_index_at_589_nm_by_polarisation": {"along b": 4.73, "at 11° from c": 4.5, "at 31° from a": 5.02}, "birefringence_at_long_wavelengths": 0.213, "birefringence_at_589_nm": 0.517, "abbe_number": null, "onset_of_direct_absorption_at_1_per_μm_eV": 0.67, "onset_above_band_gap_eV": 0.3, "onset_of_direct_absorption_at_10_per_μm_eV": 1.16, "direct_absorption_at_589_nm_per_μm": 60, "efficiency_of_an_ideal_solar_cell_0.5_μm_thick_by_direct_absorption_percent": 7.7}, "structure": {"cell": {"a": 7.409, "b": 12.823, "c": 7.404, "beta": 109.45}, "sites": [["Sr", "2a", 0, 0, 0], ["Sn", "2d", 0, 0.5, 0.5], ["Sn", "4g", 0, 0.3336, 0], ["Sn", "4h", 0, 0.1654, 0.5], ["Se", "4i", 0.2559, 0, 0.7498], ["Se", "8j", 0.2463, 0.3305, 0.7471]], "relaxed_in": "r²SCAN+rVV10", "starting_structure": "a calculated one from the Alexandria database"}, "ground_state": {"method": "r²SCAN+rVV10", "program": "dft", "energy_above_hull_meV_per_atom": 57, "magnetic_order": "none"}, "notes_on_the_results": {"notes": ["Every transition is moved up by 0.17 eV, which makes the least direct gap 0.38 eV, as in HSE06. That is also its band gap.", "The transition across r²SCAN+rVV10's least direct gap, at the zone-boundary point k = (0, 1, 0), is allowed: its Kane energy 2|p|²/m is 1.05 eV, as a mean over polarisations.", "Some polarisation reaches 1 per μm at 0.45 eV, and at 0.75 eV all of them do, a spread of 0.30 eV. The first polarisation lies nearly perpendicular to the bc plane and the last along b, 90° apart.", "Up to 7 eV, the mean ε₂, smoothed, has peaks of 26 at 2.3 eV and 5.2 at 6.6 eV.", "Light of 589 nm lies above the direct gap, so the index there is the real part of a complex one, which we haven't tested and which can change fast with the wavelength. The mean index doesn't rise from 656 nm to 486, where it is 5.29 and 4.12, so it has no Abbe number.", "Sunlight (AM1.5G) offers 67.2 mA/cm² above the band gap of 0.38 eV, of which a film 500 nm thick on a mirror, with no reflection at its front, absorbs 61.8. With only the radiative loss of a perfect absorber with that gap, a film's efficiency would be 7.7%.", "Spin–orbit coupling, which is left out, narrows the least direct gap by 0.06 eV, and may move the onsets by as much.", "The onsets share the error of HSE06's gap. In our tests on 27 semiconductors to which it gave under 1 eV, HSE06 missed the measured gap by 0.2 eV on average.", "The remaining notes are on the crystal's structure and ground state.", "In r²SCAN+rVV10, a gap as narrow as this crystal's is often half the real one, or less."]}, "run_times": {"this_property": ["HSE06 single point with band energies, 3 runs (12 atoms, 60 k-points): from 53 s (bands at 4 k-points) to 57 s (bands at 5 k-points) on 16 vCPUs (AMD EPYC), summing to 2.8 min.", "r²SCAN+rVV10 single point with independent-particle optics, 2 runs (12 atoms, 5×5×5 k-mesh): 15 s (1 k-point for the optics, 21 empty bands) and 6.1 min (65 empty bands) on 16 vCPUs (AMD EPYC).", "Together these used 2.4 vCPU-hours."]}}